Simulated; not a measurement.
{"step": "MoO(OH)* + H* → MoO* + H2O*", "face": "Mo(111)", "about": "Part of a network of reactions for the thermal atomic layer deposition of Mo on itself. The slab was cut from the crystal at rev-vdW-DF2's lattice (a = 3.149 Å), and is 9.7 Å thick, with its lowest 50% of atoms held. In rev-vdW-DF2 its surface energy is 8% above that of the lowest face that was tried, (110). In rev-vdW-DF2's tests of this slab with Cl, CO and an adatom, a finer k-mesh than the energies' moved an energy of adsorption by up to 0.03 eV (1.5%), a wider cell (where the site was the same) by 0.010 eV (0.6%), and more held layers by 0.06 eV (3.7%), where the percentages are of those energies' mean size.", "method": "Plane-wave PAW DFT in our DFT code. rev-vdW-DF2 made the structures and vibrations, from starts that learned potentials proposed, and r²SCAN+rVV10, optB88-vdW and RPBE are single points on those structures. optB88-vdW is close kin to rev-vdW-DF2, so their agreement shows little, and RPBE has no dispersion, so it binds large fragments too weakly. A star marks what is adsorbed. Each fragment is alone in its cell on a clean face, where a film that grows is crowded and rough. Energies are electronic, with no zero-point energy unless they say so. The slab is Mo84, with its lowest 42 atoms held, in a cell of 1.20 nm² by 25 Å, with a dipole correction. Its k-mesh is 2×2 shifted for structures and 3×3 shifted for energies, which are extrapolated from a Gaussian smearing of 0.2 eV. Each energy had a search for lower electronic states. rev-vdW-DF2's also tested for a magnet, and the other methods have spin only where it found one. Wavenumbers are with the slab held still, so by the reduced mass the stretch of a bond to one of its atoms is too low, by up to about half where that atom is much the lighter. Reactants and products are each at their lowest found, and apart, from runs that aren't among those timed here. Atoms count as bonded within 1.22 times the sum of their covalent radii plus 0.1 Å, and hollows of different stacking aren't told apart.", "search": "The learned potential PET-MAD began 18 scans and 40 guesses with the bonds half made, and refined the lowest, which it also tried at 24 other places. Another learned potential climbed from 32 copies of the lowest tops. DFT tried 2 of the lowest paths, and a lower one may exist. Moves between sites and conformers are taken to be faster than the step. One calculator jumped between all these structures, which is the likely cause of any warning on its trajectory's energy.", "known_errors": ["Against 15 barriers of small molecules on Ru, Rh, Ir and NiAl, derived from measurements (three are those of functionals that match molecular beams, one of them RPBE), the mean absolute error was 0.41 eV (46% of the mean size) in rev-vdW-DF2, 0.50 (55%) in r²SCAN+rVV10, 0.35 (39%) in optB88-vdW and 0.16 (18%) in RPBE. On average rev-vdW-DF2 put the 7 from the gas 0.56 eV (77%) too low, the 5 splittings on the surface 0.29 eV (31%) too low and the 3 recombinations 0.28 eV (22%) too high. In rev-vdW-DF2, 29 differences between them of over 0.2 eV (0.87 on average) were 58% off, and 86% had the right sign. So rev-vdW-DF2 missed our pass mark (0.2 eV and 25%, with differences under 50% off and 85% right in sign). RPBE met it. Trends between faces are barely tested. No measured case had a halogen, a precursor or a large ligand, or was on Mo or a silicide.", "In all 26 whole reactions that were checked against tabulated enthalpies (of metal halides, carbonyls and RuO₄), all four methods put the way from the gaseous precursor to the film too far uphill, by a mean 1.6 to 1.9 eV a molecule (47% to 57% of the mean size). Their spread doesn't show this error, and how it's shared among the steps is unknown.", "A random 162 steps were searched again on PET-MAD alone, about three times as hard and from another seed. In rev-vdW-DF2 its top was over 0.1 eV lower (about 14% of a typical barrier) in 24, and that much higher in 11. Only 10 of the lower ones were converged saddles that lead to the products, and those were at most 0.5 eV lower.", "As a test of the program alone, VASP made r²SCAN+rVV10 single points on the same structures for 1099 steps of smaller fragments without spin. Its barriers differed from our DFT code's by a mean 0.004 eV (0.6% of their mean size), and by at most 0.03."], "outcome": "The top is a saddle that was converged on DFT's forces, with a negative curvature along its mode. DFT relaxations from its two sides gave the structures before and after it. Those could stop at 0.05 eV/Å, so either may be a shelf and no true minimum. It's the highest point of a path of several stages, not all of which DFT followed.", "top_above_the_reactants_eV": {"rev-vdW-DF2": 1.94, "r²SCAN+rVV10": 2.14, "optB88-vdW": 2.0, "RPBE": 2.03, "range": "0.20 eV, 10% of their mean size (0.20 eV without RPBE)"}, "reaction_energy_eV": {"rev-vdW-DF2": 1.44, "r²SCAN+rVV10": 1.61, "optB88-vdW": 1.48, "RPBE": 1.17, "range": "0.44 eV, 31% of their mean size (0.17 eV without RPBE)", "signs": "agree"}, "rates": {"about": "By transition-state theory, at kT/h over the highest in free energy of the top and the two sides, with no tunnelling, diffusion or count of equivalent paths. Where two fragments meet, a constant is per site, and is to be multiplied by both coverages. The adsorbate's atoms vibrate harmonically on a rigid slab, with imaginary modes and those under 50 cm⁻¹ raised to that, which understates the entropy of what is loosely bound.", "°C": [200, 300, 400], "forward": {"rev-vdW-DF2_zero_point_change_to_the_top_eV": -0.08, "rev-vdW-DF2_prefactor_over_the_top_at_300_°C_per_s": "1.0e+13", "log10_rate_constant_per_s": {"rev-vdW-DF2": [-6.9, -3.4, -0.9], "r²SCAN+rVV10": [-9.0, -5.1, -2.4], "optB88-vdW": [-7.6, -3.9, -1.4], "RPBE": [-7.9, -4.2, -1.6], "range": [2.1, 1.7, 1.5], "range_without_RPBE": [2.1, 1.7, 1.5]}}, "backward": {"rev-vdW-DF2_zero_point_change_to_the_top_eV": -0.18, "rev-vdW-DF2_prefactor_over_the_top_at_300_°C_per_s": "6.1e+11", "log10_rate_constant_per_s": {"rev-vdW-DF2": [8.3, 8.9, 9.4], "r²SCAN+rVV10": [8.1, 8.7, 9.2], "optB88-vdW": [8.1, 8.8, 9.2], "RPBE": [4.5, 5.8, 6.7], "range": [3.8, 3.1, 2.7], "range_without_RPBE": [0.2, 0.2, 0.2]}}}, "in_rev-vdW-DF2": {"apart": {"MoO(OH)*": "Mo to 7 Mo; O to 1 Mo; O to 2 Mo", "H*": "H to 2 Mo", "MoO*": "Mo to 7 Mo; O to 1 Mo", "H2O*": "O to 1 Mo"}, "along_the_path": {"before": {"eV_against_the_top_on_the_structures_mesh": -1.82, "parting_Mo1–O2_Å": 2.07, "forming_O2–H5_Å": 2.98, "bonded": "Mo to 7 Mo; O to 1 Mo; O to 2 Mo; H to 2 Mo"}, "top": {"eV_against_the_top_on_the_structures_mesh": 0.0, "parting_Mo1–O2_Å": 2.23, "forming_O2–H5_Å": 1.22, "bonded": "Mo to 7 Mo; O to 1 Mo; O to 2 Mo"}, "after": {"eV_against_the_top_on_the_structures_mesh": -0.14, "parting_Mo1–O2_Å": 2.31, "forming_O2–H5_Å": 1.0, "bonded": "Mo to 7 Mo; O to 1 Mo; O to 2 Mo"}}, "at_the_top": {"bonds_to_the_slab_Å": {"Mo1–Mo(s)": [2.5, 2.64, 2.81, 2.88, 3.02, 3.05, 3.18], "O2–Mo(s)": [2.3], "O4–Mo(s)": [2.06, 2.14]}, "own_bonds_Å": {"Mo1–O2": 2.23, "O2–H3": 0.98, "Mo1–O4": 1.96, "O2–H5": 1.22}, "bader_charge_e": -0.96, "bader_charges_e": {"Mo1": 0.52, "O2": -1.18, "H3": 0.56, "O4": -1.09, "H5": 0.23}, "work_function_eV": {"clean": 4.27, "with_it": 3.9}, "d_band_centre_of_the_bonded_atoms_when_clean_eV": -0.17, "largest_move_of_a_slab_atom_Å": 0.14, "wavenumbers_cm-1": "1310i 108 119 183 189 218 278 390 399 463 530 590 646 1159 3462", "structure_Å": "Mo1 0.00 0.00 0.97; O2 -0.49 -1.96 1.90; H3 -0.75 -2.15 2.83; O4 0.50 1.87 1.25; H5 0.29 -2.74 1.38; Mo(s) -0.15 0.05 -1.52; Mo(s) -2.68 0.54 -0.67; Mo(s) 0.72 -2.43 -0.73; Mo(s) 1.58 2.05 -0.59; Mo(s) -1.04 2.53 0.06; Mo(s) 2.42 -0.52 0.06; Mo(s) -1.90 -1.87 0.09"}}, "run_times": ["a search for a fragment's poses with the learned potential PET-MAD (88 atoms): 781 s on 16 vCPUs (Intel Xeon).", "a search for a step's saddles with the learned potential PET-MAD (89 atoms): 1,612 s on 16 vCPUs (AMD EPYC).", "rev-vdW-DF2 search for a saddle and its ends in our DFT code, with the learned potential PET-MAD choosing the steps, 2 runs (89 atoms): 1,238 to 4,596 s each on 16 vCPUs (Intel Xeon).", "rev-vdW-DF2 relaxation of a slab in our DFT code (84 atoms): 71 s on 16 vCPUs (Intel Xeon).", "rev-vdW-DF2 single point on a slab in our DFT code, with a search for lower electronic states, 3 runs (84 to 89 atoms): 55 to 929 s each on 16 vCPUs (AMD EPYC, Intel Xeon).", "r²SCAN+rVV10 single point on a slab in our DFT code, with a search for lower electronic states, 2 runs (84 to 89 atoms): 183 to 448 s each on 16 vCPUs (AMD EPYC).", "optB88-vdW single point on a slab in our DFT code, with a search for lower electronic states, 2 runs (84 to 89 atoms): 81 to 135 s each on 16 vCPUs (Intel Xeon).", "RPBE single point on a slab in our DFT code, with a search for lower electronic states, 2 runs (84 to 89 atoms): 60 to 168 s each on 16 vCPUs (AMD EPYC, Intel Xeon).", "searches for saddles and their ends with a learned potential, and not DFT (89 atoms): 19 s on one shared H100.", "rev-vdW-DF2 force constants of an adsorbate by finite differences in our DFT code (89 atoms): 650 s on 16 vCPUs (AMD EPYC)."]}